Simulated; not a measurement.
{"material": "amorphous SiO₂/largely crystalline HfO₂ with an oxide layer of 75% Ag and 25% Mo", "family": "dipole layers between amorphous silica and largely crystalline hafnia", "design": {"dopant": "Mo", "codopant": "Ag", "share": 75}, "added_cations_1e14_per_cm2": {"Ag": 5.44, "Mo": 1.81}, "method": "Learned potentials made this structure. NEP89 quenched the two films, and PET-MAD relaxed them, and then, with every mass set to 25 u, melted the middle of the stack at 5000 K, held it at 3200 K for 4.5 ps, cooled it to 1400 K in 9 ps and then to 100 K, and relaxed it. r²SCAN at 500 eV (PAW, Γ point, dipole correction) then relaxed it for up to 12 steps, towards 0.12 eV/Å. Atoms tagged 0 stayed where the potentials put them, and those tagged 2 moved as one body. The undoped stacks' and crystalline oxides' values were calculated beforehand in the DFT code, with the same PAW files. A threshold shift is the vacuum step of a blank, which is the same stack with a layer of HfO₂, less this stack's.", "check_against_measurements": "This method missed its check: for six elements, differences between mean shifts were 0.32 V off, where 0.25 was allowed and predicting no change gives 0.44. That supports a large change's direction, and not its size. The other quantities are unchecked. No measured shift was compared for Ag. No measured shift was compared for Mo.", "limits": "There is no silicon channel, gate metal or fixed charge, and the layer was put at the interface by hand. The potentials have no explicit long-range electrostatics. PET-MAD's energies favour large dipoles more than r²SCAN's do, so it probably exaggerates differences between layers. The slab's free faces can set its gap. The melt's height is fixed by an assumed volume for each oxide, which the added thickness mostly repeats.", "note": "This is one small glass. Its step scatters from glass to glass by 0.6 to 1.2 V, depending on the layer, so only the mean of many is a prediction. A state's shares are as the DFT code divides it among the atoms, and another division would give other shares.", "zero_of_the_shifts": "The blank only adds HfO₂ to HfO₂, which should shift nothing, yet its vacuum step lies 0.26 ± 0.05 V from that of the stack with no layer, for an unknown cause. So the zero of these shifts is unsure by about that much, and those from the blank were mostly more negative than the measured ones.", "threshold_shift_of_all_cells_V": {"mean": -0.892, "standard_error": 0.084, "cells": 124, "mean_from_the_stack_with_no_layer": -0.617}, "r2SCAN": {"vacuum_step_hafnia_less_silica_eV": -0.892, "slab_gap_eV": 2.094, "highest_filled_state_shares": {"Si": 0.0, "O": 0.39, "Hf": 0.03, "Ag": 0.57, "Mo": 0.01}, "lowest_empty_state_shares": {"Si": 0.01, "O": 0.36, "Hf": 0.03, "Ag": 0.27, "Mo": 0.34}, "threshold_shift_V": -0.891, "largest_force_left_eV_per_angstrom": 0.115, "dopants": {"Ag": {"effective_coordination_number": 2.49, "oxygen_bond_angstrom": 2.205, "share_of_its_oxygens_on_Si": 0.29, "share_of_its_oxygens_on_Hf": 0.57}, "Mo": {"effective_coordination_number": 4.39, "oxygen_bond_angstrom": 1.82, "share_of_its_oxygens_on_Si": 0.0, "share_of_its_oxygens_on_Hf": 0.78}}, "Si_O_Si_bridges": 46, "oxygens_on_one_Si": 4, "O_O_bonds": 0}, "structure_from_the_learned_potentials": {"cell_angstrom": [10.5, 10.5, 29.0], "elements": "Si Si Si O O Si O Si O O O O O Si O Si O Si O O O Si O O Si O O O O O Si Si Si O Si Si O Si O O O O Si O Si O O O O O Si Si O O O Si Si O O O Si O O Si O O O O O O O O O O Hf O Hf Hf Hf O O Hf O O O O O O Hf Hf O Hf Hf O O Hf Hf O O Hf Hf Hf O O O Hf O Hf O Hf Hf O O O O O Hf O O Hf O O O O O O O O O O Hf O O O O O Hf O O Hf O O O Hf Ag O O O O Ag Mo Ag O O Ag Ag O Ag O O Mo", "tags": "01111111100001010101110111110010001100111110011111000000000100001001011121112222112112211221212212122121211122121112112211112121121122212122222111111111111111111", "positions_angstrom": [[6.223, 4.49, 6.546], [5.742, 4.358, 9.511], [8.13, 2.72, 10.383], [3.91, 3.1, 12.156], [1.252, 9.128, 13.075], [2.595, 5.274, 9.866], [1.234, 4.72, 9.192], [10.363, 8.782, 12.281], [9.225, 7.933, 13.074], [4.187, 0.811, 5.896], [7.568, 8.087, 5.997], [6.368, 3.982, 8.074], [7.666, 4.291, 5.798], [4.998, 7.344, 12.398], [9.73, 7.758, 7.479], [4.238, 1.497, 12.052], [4.166, 2.169, 8.09], [8.2, 0.376, 12.083], [9.373, 4.705, 7.733], [8.399, 2.002, 11.824], [3.013, 0.525, 12.564], [2.72, 9.446, 12.417], [4.89, 8.663, 6.351], [3.659, 3.781, 16.698], [7.969, 7.061, 12.437], [6.395, 5.738, 9.926], [7.82, 7.578, 10.868], [7.18, 10.426, 10.859], [3.679, 10.112, 8.189], [10.27, 10.38, 7.206], [7.502, 0.178, 9.273], [9.988, 9.17, 8.22], [6.169, 7.696, 6.806], [6.127, 0.39, 8.371], [6.488, 7.323, 9.955], [3.372, 4.572, 12.618], [9.416, 6.224, 5.449], [9.2, 7.764, 5.944], [9.453, 3.659, 10.063], [2.27, 5.0, 11.452], [9.626, 2.145, 14.716], [0.39, 7.819, 11.031], [1.645, 8.184, 10.016], [8.571, 9.499, 8.897], [10.389, 3.931, 8.745], [5.213, 7.807, 10.845], [8.251, 1.618, 9.192], [6.588, 3.3, 10.456], [2.497, 6.873, 9.561], [7.689, 0.048, 13.555], [9.216, 4.729, 6.103], [3.746, 9.859, 6.569], [6.428, 7.874, 8.43], [5.076, 3.48, 5.941], [2.205, 9.547, 6.029], [0.645, 10.102, 5.873], [0.906, 2.618, 6.204], [0.977, 9.071, 8.84], [0.717, 1.18, 5.401], [4.08, 4.616, 9.553], [3.995, 2.358, 6.47], [5.842, 6.102, 6.508], [2.51, 2.918, 6.078], [4.596, 0.791, 8.852], [4.478, 1.081, 10.458], [0.59, 2.769, 7.823], [10.373, 3.712, 5.527], [2.638, 9.142, 10.833], [10.183, 8.895, 5.178], [6.483, 7.396, 13.113], [5.382, 1.169, 13.13], [4.466, 5.801, 12.513], [9.816, 4.738, 22.0], [7.013, 4.974, 16.695], [2.706, 5.493, 15.772], [9.775, 8.52, 18.002], [1.068, 0.603, 22.293], [6.316, 8.512, 23.39], [2.812, 3.265, 23.392], [6.316, 9.986, 22.001], [5.686, 3.259, 18.219], [9.646, 2.157, 19.64], [6.316, 2.013, 21.807], [2.743, 0.92, 18.11], [4.778, 8.805, 19.561], [4.564, 1.968, 23.765], [1.066, 1.974, 23.765], [4.53, 1.064, 20.061], [6.46, 2.099, 19.69], [9.816, 3.267, 23.392], [2.818, 9.988, 22.007], [9.79, 7.417, 19.753], [6.313, 3.264, 23.392], [4.69, 6.305, 20.154], [1.066, 7.222, 23.766], [9.819, 8.516, 23.394], [4.46, 10.293, 18.156], [2.816, 2.016, 21.807], [6.822, 8.272, 17.928], [4.566, 0.602, 22.292], [4.564, 5.85, 22.286], [8.022, 9.841, 18.465], [6.319, 7.262, 21.803], [1.136, 8.512, 19.828], [8.062, 1.969, 23.764], [1.087, 10.006, 18.446], [9.558, 2.7, 17.374], [2.698, 2.083, 19.749], [8.067, 7.219, 23.759], [1.065, 5.855, 22.29], [1.76, 4.8, 18.652], [1.062, 4.416, 23.819], [0.86, 3.143, 19.432], [1.077, 0.705, 20.159], [8.11, 6.165, 20.049], [4.565, 4.41, 23.813], [3.088, 7.599, 19.562], [3.322, 3.85, 19.389], [9.822, 2.018, 21.809], [2.817, 8.514, 23.392], [0.595, 0.254, 16.331], [8.071, 0.349, 16.245], [6.378, 0.576, 18.313], [8.13, 8.676, 20.082], [8.064, 4.411, 23.815], [9.722, 0.514, 18.395], [9.818, 9.988, 22.005], [0.877, 5.97, 20.042], [2.121, 7.264, 15.23], [6.315, 4.735, 22.0], [6.42, 7.343, 19.719], [8.021, 0.772, 20.188], [4.568, 7.217, 23.759], [2.815, 7.265, 21.805], [9.827, 7.268, 21.806], [2.914, 6.346, 18.03], [8.065, 5.85, 22.288], [8.062, 3.273, 19.667], [2.813, 4.738, 22.004], [8.066, 0.6, 22.292], [4.568, 9.658, 23.817], [8.065, 9.66, 23.818], [1.068, 9.664, 23.822], [6.295, 0.748, 14.85], [8.877, 3.884, 13.799], [9.656, 10.16, 11.802], [4.789, 5.61, 15.659], [2.598, 4.553, 14.0], [6.081, 2.656, 15.438], [0.043, 5.302, 11.971], [5.502, 3.974, 16.57], [5.912, 7.252, 16.349], [8.391, 5.524, 12.562], [3.923, 8.45, 12.991], [3.592, 8.765, 15.528], [9.225, 4.979, 16.784], [0.984, 4.891, 16.795], [0.431, 7.811, 16.342], [5.034, 10.297, 16.09], [2.836, 8.975, 17.99], [9.651, 1.313, 16.249]]}, "structure_after_r2SCAN": {"cell_angstrom": [10.5, 10.5, 29.0], "elements": "Si Si Si O O Si O Si O O O O O Si O Si O Si O O O Si O O Si O O O O O Si Si Si O Si Si O Si O O O O Si O Si O O O O O Si Si O O O Si Si O O O Si O O Si O O O O O O O O O O Hf O Hf Hf Hf O O Hf O O O O O O Hf Hf O Hf Hf O O Hf Hf O O Hf Hf Hf O O O Hf O Hf O Hf Hf O O O O O Hf O O Hf O O O O O O O O O O Hf O O O O O Hf O O Hf O O O Hf Ag O O O O Ag Mo Ag O O Ag Ag O Ag O O Mo", "tags": "01111111100001010101110111110010001100111110011111000000000100001001011121112222112112211221212212122121211122121112112211112121121122212122222111111111111111111", "positions_angstrom": [[6.223, 4.49, 6.546], [5.763, 4.368, 9.516], [8.146, 2.722, 10.367], [3.948, 3.11, 12.118], [1.296, 9.138, 13.041], [2.608, 5.285, 9.834], [1.243, 4.726, 9.171], [10.418, 8.772, 12.239], [9.275, 7.946, 13.045], [4.187, 0.811, 5.896], [7.568, 8.087, 5.997], [6.368, 3.982, 8.074], [7.666, 4.291, 5.798], [5.06, 7.354, 12.362], [9.73, 7.758, 7.479], [4.299, 1.508, 12.044], [4.166, 2.169, 8.09], [8.288, 0.366, 12.017], [9.373, 4.705, 7.733], [8.461, 1.991, 11.787], [3.098, 0.516, 12.572], [2.772, 9.446, 12.392], [4.89, 8.663, 6.351], [4.249, 3.735, 16.143], [8.022, 7.08, 12.392], [6.448, 5.735, 9.919], [7.871, 7.6, 10.827], [7.208, 10.439, 10.842], [3.679, 10.112, 8.189], [10.27, 10.38, 7.206], [7.508, 0.19, 9.258], [9.988, 9.17, 8.22], [6.169, 7.696, 6.806], [6.127, 0.39, 8.371], [6.533, 7.322, 9.942], [3.438, 4.595, 12.564], [9.416, 6.224, 5.449], [9.2, 7.764, 5.944], [9.464, 3.663, 10.058], [2.312, 5.02, 11.421], [9.914, 2.234, 14.522], [0.448, 7.784, 11.019], [1.677, 8.184, 9.997], [8.571, 9.499, 8.897], [10.389, 3.931, 8.745], [5.255, 7.816, 10.811], [8.252, 1.632, 9.162], [6.604, 3.299, 10.455], [2.523, 6.881, 9.509], [7.829, 0.02, 13.498], [9.216, 4.729, 6.103], [3.746, 9.859, 6.569], [6.428, 7.874, 8.43], [5.076, 3.48, 5.941], [2.205, 9.547, 6.029], [0.645, 10.102, 5.873], [0.906, 2.618, 6.204], [0.977, 9.071, 8.84], [0.717, 1.18, 5.401], [4.104, 4.638, 9.526], [3.995, 2.358, 6.47], [5.842, 6.102, 6.508], [2.51, 2.918, 6.078], [4.596, 0.791, 8.852], [4.497, 1.086, 10.448], [0.59, 2.769, 7.823], [10.373, 3.712, 5.527], [2.667, 9.154, 10.804], [10.183, 8.895, 5.178], [6.542, 7.423, 13.071], [5.492, 1.23, 13.076], [4.554, 5.801, 12.442], [10.088, 5.074, 21.813], [7.53, 5.209, 16.027], [3.058, 5.599, 15.685], [9.946, 8.714, 17.769], [1.339, 0.94, 22.106], [6.588, 8.848, 23.203], [3.084, 3.601, 23.205], [6.588, 10.322, 21.814], [6.183, 3.772, 17.979], [9.948, 2.428, 19.446], [6.587, 2.349, 21.62], [3.053, 1.161, 17.946], [4.998, 9.101, 19.503], [4.836, 2.305, 23.578], [1.338, 2.31, 23.578], [4.834, 1.403, 19.886], [6.759, 2.484, 19.488], [10.088, 3.603, 23.206], [3.089, 10.324, 21.82], [10.017, 7.739, 19.556], [6.585, 3.6, 23.205], [4.952, 6.585, 19.971], [1.338, 7.558, 23.579], [10.091, 8.852, 23.207], [4.785, 10.534, 18.047], [3.088, 2.352, 21.62], [6.931, 8.707, 17.785], [4.837, 0.938, 22.105], [4.835, 6.186, 22.099], [8.268, 10.179, 18.276], [6.591, 7.598, 21.616], [1.371, 8.819, 19.607], [8.334, 2.305, 23.576], [1.414, 10.301, 18.242], [9.902, 2.898, 17.198], [2.986, 2.354, 19.559], [8.339, 7.555, 23.572], [1.337, 6.191, 22.102], [1.971, 5.07, 18.553], [1.334, 4.752, 23.632], [1.142, 3.47, 19.453], [1.368, 1.008, 19.964], [8.351, 6.488, 19.86], [4.836, 4.746, 23.626], [3.316, 7.858, 19.382], [3.603, 4.064, 18.965], [10.094, 2.354, 21.622], [3.088, 8.85, 23.205], [0.903, 0.42, 16.177], [8.386, 0.516, 16.14], [6.644, 0.981, 18.106], [8.388, 8.998, 19.894], [8.336, 4.747, 23.628], [10.028, 0.73, 18.248], [10.09, 10.324, 21.818], [1.172, 6.326, 19.904], [2.378, 7.322, 15.121], [6.587, 5.072, 21.813], [6.656, 7.665, 19.553], [8.272, 1.104, 19.986], [4.839, 7.553, 23.572], [3.086, 7.601, 21.618], [10.098, 7.604, 21.619], [3.163, 6.562, 17.864], [8.336, 6.186, 22.101], [8.4, 3.585, 19.507], [3.084, 5.074, 21.817], [8.337, 0.936, 22.105], [4.84, 9.995, 23.63], [8.336, 9.996, 23.631], [1.34, 10.0, 23.635], [6.515, 0.864, 14.75], [8.793, 3.947, 13.85], [9.727, 10.138, 11.696], [5.126, 5.852, 15.596], [2.695, 4.644, 13.953], [6.691, 2.778, 15.224], [0.107, 5.247, 12.092], [5.995, 4.176, 16.25], [6.289, 7.454, 16.259], [8.426, 5.541, 12.473], [3.969, 8.441, 12.941], [3.869, 8.849, 15.46], [9.677, 5.19, 16.336], [1.362, 4.92, 16.685], [0.679, 7.9, 16.218], [5.264, 10.465, 15.998], [3.14, 9.213, 17.822], [9.962, 1.487, 16.088]]}, "run_times": ["melt and quench of 2 cells with the learned potential PET-MAD, 64 runs (161 atoms): 1,907 to 6,423 s each on 4 vCPUs (AMD EPYC, Intel Xeon).", "r²SCAN relaxation, 124 runs (161 atoms): 119 to 1,151 s each on 16 vCPUs (AMD EPYC, Intel Xeon).", "HSE06 single point, 4 runs (161 atoms): 482 to 932 s each on 16 vCPUs (AMD EPYC, Intel Xeon)."]}